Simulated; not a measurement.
{"formula": "Hg7InS6Cl5", "space_group": "P-1", "property": "the band gap in the modified Becke–Johnson potential, a semilocal stand-in for a hybrid", "method": {"name": "the mBJ potential, starting from the crystal as relaxed in r²SCAN+rVV10", "program": "VASP 6.6.1", "run_in": "mBJ", "in_general": "Tran and Blaha's potential (2009) is made for gaps. It is self-consistent on the ground state's structure and magnetic order, without spin–orbit coupling. In our tests against measured gaps, it erred by 0.2 eV without bias for 29 common s–p semiconductors, where r²SCAN was 0.55 too low. mBJ averaged 0.7 too low for wide-gap insulators, 0.4 for empty d shells and 1.3 for copper(I). Open d shells can be far off. VASP gives the potential and its levels, and our own scripts find the band edges.", "caveats": ["The authors of mBJ fitted its two parameters to the measured band gaps of 23 solids, and this crystal may have been among them."]}, "values": {"band_gap_in_mBJ_in_eV": 2.47, "excess_of_the_least_direct_gap_over_the_band_gap_in_mBJ_in_eV": 0.03}, "structure": {"cell": {"a": 7.41, "b": 10.382, "c": 13.747, "alpha": 108.74, "beta": 104.99, "gamma": 93.9}, "sites": [["Hg", "1a", 0, 0, 0], ["Hg", "1h", 0.5, 0.5, 0.5], ["Hg", "2i", 0.0277, 0.3893, 0.663], ["Hg", "2i", 0.2147, 0.368, 0.9444], ["Hg", "2i", 0.2887, 0.1239, 0.5617], ["Hg", "2i", 0.3125, 0.7139, 0.9404], ["Hg", "2i", 0.3703, 0.9571, 0.23], ["Hg", "2i", 0.3762, 0.4589, 0.2306], ["In", "2i", 0.1185, 0.8624, 0.6763], ["S", "2i", 0.0432, 0.4995, 0.8512], ["S", "2i", 0.1292, 0.2899, 0.5064], ["S", "2i", 0.1307, 0.8324, 0.0657], ["S", "2i", 0.3609, 0.6249, 0.3924], ["S", "2i", 0.3672, 0.2696, 0.0732], ["S", "2i", 0.396, 0.9311, 0.6015], ["Cl", "2i", 0.0261, 0.9215, 0.3282], ["Cl", "2i", 0.1372, 0.2059, 0.2489], ["Cl", "2i", 0.2611, 0.6454, 0.6687], ["Cl", "2i", 0.3226, 0.9748, 0.8674], ["Cl", "2i", 0.4829, 0.3191, 0.8301]], "relaxed_in": "r²SCAN+rVV10", "starting_structure": "a measured one from the Crystallography Open Database"}, "notes_on_the_results": {"notes": ["Band gap in mBJ, by VASP, on the structure that r²SCAN+rVV10 gave: 2.47 eV, indirect, from the zone-boundary point k = (0, 0.5, −0.5) to Γ. The least direct gap is 2.50 eV, at Γ. Here k is in the reciprocal axes of the conventional cell.", "The potential's strength c, which follows from the cell's mean of |∇ρ|/ρ, is 1.32. Becke and Johnson's own potential has c = 1.", "Band gap in r²SCAN+rVV10 itself, by our DFT code in the ground state: 1.86 eV, indirect, from the zone-boundary point k = (0, 0.5, −0.5) to Γ."]}, "run_times": {"this_calculation": ["VASP, mBJ ground state and band-edge search (38 atoms, 12 k-points): 2.4 h on 16 vCPUs (Intel Xeon)."]}}